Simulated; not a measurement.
{"formula": "Cu2In2O5", "space_group": "Pna2_1", "property": "band gap", "method": {"name": "HSE06, without phonons or spin–orbit coupling", "program": "dft", "known_error": "In our tests on nine magnetic oxides of copper, HSE06's gap was always wider than the measured one, by 1.4 eV on average."}, "notes": ["HSE06 with spin–orbit coupling isn't set up here for magnets.", "Spin–orbit coupling, which is left out, may change this gap.", "Coordinates of k are in the reciprocal axes of the conventional cell.", "The remaining notes are on the crystal's structure and ground state.", "r²SCAN can choose the wrong magnetic order, or give one to a crystal that really has none."], "values": {"band_gap_eV": 2.46, "gap_type": "indirect", "valence_top_at": "zone-boundary point k = (0, 0.5, 0.5)", "conduction_bottom_at": "Γ", "least_direct_gap_eV": 2.54, "least_direct_gap_at": "Γ", "band_gap_with_spin_orbit_eV": null, "sizes_of_the_largest_moments_within_atomic_spheres_μB": {"Cu": 0.72, "O": 0.14}}, "structure": {"cell": {"a": 10.576, "b": 3.296, "c": 12.301}, "sites": [["Cu", "4a", 0.0095, 0.1631, 0], ["Cu", "4a", 0.2401, 0.3466, 0.1062], ["In", "4a", 0.0384, 0.2907, 0.718], ["In", "4a", 0.2117, 0.2885, 0.3886], ["O", "4a", 0.071, 0.2115, 0.1503], ["O", "4a", 0.0776, 0.7755, 0.3593], ["O", "4a", 0.1244, 0.1893, 0.5528], ["O", "4a", 0.1723, 0.7911, 0.7467], ["O", "4a", 0.1787, 0.295, 0.9558]], "relaxed_in": "r²SCAN", "starting_structure": "a measured one from the Crystallography Open Database"}, "ground_state": {"method": "r²SCAN", "program": "dft", "energy_above_hull_meV_per_atom": 25, "band_gap_eV": 1.06, "magnetic_order": "antiferromagnetic"}, "run_times": {"this_property": ["HSE06 single point with band energies (36 atoms, 24 k-points, bands at 2 k-points, spin-polarised): 6.5 min on 32 vCPUs (AMD EPYC)."]}}